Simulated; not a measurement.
{"series": "the O vacancy in a stack of amorphous HfO₂ on monolayer MoS₂, by its depth at interface 1, monolayer MoS₂ under amorphous HfO₂", "what_changes": "its depth, and with it the local bonds and strain, and the potential of any built-in field, which in a glass is an accident of this small cell", "about": "These values are gathered from the members' own records, and the series may have further members that aren't given here. A pair of members is compared in the methods that have both. The methods disagree on it if two put it in opposite orders, each by more than any stated margin, and it's otherwise too close to tell if one is within that margin. Signs are counted likewise. A percentage is null where the mean size is within the margin. Agreement between methods doesn't show that they're right.", "quantities": [{"quantity": "the level +2/0, in eV over the valence edge of monolayer MoS₂", "methods_and_checks": ["Plane-wave PAW DFT, with waves that fade out about a cutoff of 510 eV and end at 561, the one k-point (¼, ¼, ¼) and 0.01 eV of Gaussian smearing. The meta-GGA r²SCAN and the screened hybrid HSE06 each relaxed all the atoms, at a fixed lattice. In this stack r²SCAN has rVV10 and HSE06 has D3(BJ), and the others have no dispersion. In the model that corrects for periodic images, the sheet has its bulk crystal's permittivities over one layer's spacing, and a further 0.6 Å of vacuum, with smoothed edges, parts it from the insulator on each side. That width was fitted to the far atoms' potentials in 58 charged states of such stacks with glasses, and in five with h-BN. Each cell is a periodic stack of 200 to 350 atoms or so, and a charge's images are corrected for in a model of layered dielectrics. Each charge has the lowest form that a search found near that site with the charge kept at the defect. Where a level lies outside the stack's gap, one of its charges is only metastable, and may lie several eV over a form that gives its carrier to the bands. A layer's band edges are calculated apart, in the same functional on a k-mesh, and lined up by the potential at its inner atoms. They are the bulk material's, and lack a thin layer's confinement, though a monolayer's are those of the lone sheet. A crystal's have r²SCAN's shift from spin–orbit coupling, which nothing else has, and a glass's lie in the tails of its bands. Against 10 measured levels of dangling bonds at Si and SiC under SiO₂, HSE06 was 0.58 eV off on average (28% of the gap). That failed our check, as it did no better between like cases than predicting no change. On Si its +1/0 levels were on average 0.31 eV too low (28%), and its 0/−1 levels 0.13 eV too high (12%). On SiC those of a C adatom over a second-layer C, which may not be the measured centre, were 2.01 eV too high (62%). Against 46 measured levels of main-group defects in bulk crystals, placed in the middle of such stacks' channels, HSE06 gave a value for 43, and was 0.13 eV off on average (7% of the gap). That missed our marks, but beat predicting no change between like cases. Against 24 measured levels of transition metals placed likewise, HSE06 was 0.18 eV off on average (13% of the gap). That passed our check. Against 9 measured levels in insulators, which are less surely assigned, HSE06 gave a value for 7, and was 0.54 eV off on average (8% of the insulator's calculated gap), mostly too low. That missed our marks, but beat predicting no change between like cases. Against 36 measured valence offsets at insulators, HSE06 was 0.73 eV off on average (36% of their size), mostly too low. That missed our marks, but beat predicting no change between like cases. HSE06's isotropic hyperfine couplings were a median of 22% from 9 measured ones. That missed our marks, but beat predicting no change between like cases. No vacancy was annealed. An ionic glass can close up around an ionised one, so charge +2 may reach lower forms, which would raise its levels. In two bulk cells of amorphous IGZO, anneals gained 0.5 to 0.9 eV, though much of that may have been the glass's own ageing."], "members": [{"member": "1.1 Å into the amorphous HfO₂ from interface 1, monolayer MoS₂ under amorphous HfO₂ (at O160, which was bonded to two Hf)", "note": "In HSE06's charge +2 every held start rebonded, so that the defect left the site at which it was made, or spread into the glass. A level to a charge that stayed includes that rearrangement, which needn't be undone when the carrier returns. In HSE06's charge 0 a neighbouring S has moved into the vacant site and left its own, which makes another defect. So a level between such a charge and another joins two different defects. In HSE06's charge 0 the whole sheet has slid along the film, as only so small a cell allows. That is in its energy. In HSE06's charge 0 the atoms that have moved or rebonded reach nearly or right across the cell, so that form may need its own periodic images. ", "HSE06": 3.26, "TASK": 2.93, "r²SCAN": 2.67}, {"member": "4.2 Å into the amorphous HfO₂ from interface 1, monolayer MoS₂ under amorphous HfO₂ (at O129, which was bonded to three Hf)", "HSE06": 2.73, "HISS": 2.92, "TASK": 2.74, "r²SCAN": 2.33}, {"member": "5.2 Å into the amorphous HfO₂ from interface 1, monolayer MoS₂ under amorphous HfO₂ (at O172, which was bonded to four Hf)", "note": "In r²SCAN charge +2 lies 0.75 eV lower, by its relaxation alone, once the defect has moved to a site nearby, which isn't counted here. A cell of twice the area moves HSE06's energy of charge +2 by -0.26 eV, so the values aren't converged to better than that.", "HSE06": 2.86, "HISS": 3.07, "TASK": 2.97, "r²SCAN": 2.5}], "agreement": {"margin": 0.05, "TASK against HSE06": {"on_each_member's_sign": {"agree": 3, "disagree": 0}, "on_each_pair's_order": {"agree": 2, "disagree": 0, "too_close_to_tell": 1}, "mean_difference": -0.07, "mean_absolute_difference_as_percent_of_the_mean_size": 5.1, "mean_absolute_difference_in_changes_between_members_as_percent_of_their_mean_size": 83.0}, "r²SCAN against HSE06": {"on_each_member's_sign": {"agree": 3, "disagree": 0}, "on_each_pair's_order": {"agree": 3, "disagree": 0}, "mean_difference": -0.45, "mean_absolute_difference_as_percent_of_the_mean_size": 15.3, "mean_absolute_difference_in_changes_between_members_as_percent_of_their_mean_size": 43.4}, "HISS against HSE06": {"on_each_member's_sign": {"agree": 2, "disagree": 0}, "on_each_pair's_order": {"agree": 1, "disagree": 0}, "mean_difference": 0.2, "mean_absolute_difference_as_percent_of_the_mean_size": 7.2, "mean_absolute_difference_in_changes_between_members_as_percent_of_their_mean_size": 15.4}}}, {"quantity": "the formation energy of charge +2, in eV, with atoms exchanged with their elements and the Fermi level at the valence edge of monolayer MoS₂", "methods_and_checks": ["Plane-wave PAW DFT, with waves that fade out about a cutoff of 510 eV and end at 561, the one k-point (¼, ¼, ¼) and 0.01 eV of Gaussian smearing. The meta-GGA r²SCAN and the screened hybrid HSE06 each relaxed all the atoms, at a fixed lattice. In this stack r²SCAN has rVV10 and HSE06 has D3(BJ), and the others have no dispersion. In the model that corrects for periodic images, the sheet has its bulk crystal's permittivities over one layer's spacing, and a further 0.6 Å of vacuum, with smoothed edges, parts it from the insulator on each side. That width was fitted to the far atoms' potentials in 58 charged states of such stacks with glasses, and in five with h-BN. Each cell is a periodic stack of 200 to 350 atoms or so, and a charge's images are corrected for in a model of layered dielectrics. Each charge has the lowest form that a search found near that site with the charge kept at the defect. Where a level lies outside the stack's gap, one of its charges is only metastable, and may lie several eV over a form that gives its carrier to the bands. A layer's band edges are calculated apart, in the same functional on a k-mesh, and lined up by the potential at its inner atoms. They are the bulk material's, and lack a thin layer's confinement, though a monolayer's are those of the lone sheet. A crystal's have r²SCAN's shift from spin–orbit coupling, which nothing else has, and a glass's lie in the tails of its bands. Against 10 measured levels of dangling bonds at Si and SiC under SiO₂, HSE06 was 0.58 eV off on average (28% of the gap). That failed our check, as it did no better between like cases than predicting no change. On Si its +1/0 levels were on average 0.31 eV too low (28%), and its 0/−1 levels 0.13 eV too high (12%). On SiC those of a C adatom over a second-layer C, which may not be the measured centre, were 2.01 eV too high (62%). Against 46 measured levels of main-group defects in bulk crystals, placed in the middle of such stacks' channels, HSE06 gave a value for 43, and was 0.13 eV off on average (7% of the gap). That missed our marks, but beat predicting no change between like cases. Against 24 measured levels of transition metals placed likewise, HSE06 was 0.18 eV off on average (13% of the gap). That passed our check. Against 9 measured levels in insulators, which are less surely assigned, HSE06 gave a value for 7, and was 0.54 eV off on average (8% of the insulator's calculated gap), mostly too low. That missed our marks, but beat predicting no change between like cases. Against 36 measured valence offsets at insulators, HSE06 was 0.73 eV off on average (36% of their size), mostly too low. That missed our marks, but beat predicting no change between like cases. HSE06's isotropic hyperfine couplings were a median of 22% from 9 measured ones. That missed our marks, but beat predicting no change between like cases. No vacancy was annealed. An ionic glass can close up around an ionised one, so charge +2 may reach lower forms, which would raise its levels. In two bulk cells of amorphous IGZO, anneals gained 0.5 to 0.9 eV, though much of that may have been the glass's own ageing."], "members": [{"member": "1.1 Å into the amorphous HfO₂ from interface 1, monolayer MoS₂ under amorphous HfO₂ (at O160, which was bonded to two Hf)", "note": "In HSE06's charge +2 every held start rebonded, so that the defect left the site at which it was made, or spread into the glass. A level to a charge that stayed includes that rearrangement, which needn't be undone when the carrier returns. In HSE06's charge 0 a neighbouring S has moved into the vacant site and left its own, which makes another defect. So a level between such a charge and another joins two different defects. In HSE06's charge 0 the whole sheet has slid along the film, as only so small a cell allows. That is in its energy. In HSE06's charge 0 the atoms that have moved or rebonded reach nearly or right across the cell, so that form may need its own periodic images. ", "HSE06": -0.86, "HISS": -1.16, "r²SCAN": 0.07}, {"member": "2.1 Å into the amorphous HfO₂ from interface 1, monolayer MoS₂ under amorphous HfO₂ (at O124, which was bonded to three Hf)", "note": "In charge +2 the atoms ended in different forms in HSE06 and r²SCAN, so part of their difference is one of structure.", "HISS": -0.6, "r²SCAN": 0.6}, {"member": "3.1 Å into the amorphous HfO₂ from interface 1, monolayer MoS₂ under amorphous HfO₂ (at O166, which was bonded to three Hf)", "HSE06": 1.2, "HISS": 1.04, "r²SCAN": 2.12}, {"member": "4.2 Å into the amorphous HfO₂ from interface 1, monolayer MoS₂ under amorphous HfO₂ (at O129, which was bonded to three Hf)", "HSE06": 0.76, "HISS": 0.57, "r²SCAN": 1.7}, {"member": "5.2 Å into the amorphous HfO₂ from interface 1, monolayer MoS₂ under amorphous HfO₂ (at O172, which was bonded to four Hf)", "note": "In r²SCAN charge +2 lies 0.75 eV lower, by its relaxation alone, once the defect has moved to a site nearby, which isn't counted here. A cell of twice the area moves HSE06's energy of charge +2 by -0.26 eV, so the values aren't converged to better than that.", "HSE06": 0.48, "HISS": 0.27, "r²SCAN": 1.39}, {"member": "6.1 Å into the amorphous HfO₂ from interface 1, monolayer MoS₂ under amorphous HfO₂ (at O159, which was bonded to three Hf)", "note": "In charge +2 the atoms ended in different forms in HSE06 and r²SCAN, so part of their difference is one of structure. In HSE06's charge +2 the stack has rebonded well beyond the defect, and an atom over 5 Å away has moved by over 1 Å. Its energy and levels include that rearrangement. In HSE06's charge +2 the atoms that have moved or rebonded reach nearly or right across the cell, so that form may need its own periodic images. ", "HSE06": 0.19, "HISS": -0.04, "r²SCAN": 1.29}]}, {"quantity": "the formation energy of charge 0, in eV, with atoms exchanged with their elements", "methods_and_checks": ["Plane-wave PAW DFT, with waves that fade out about a cutoff of 510 eV and end at 561, the one k-point (¼, ¼, ¼) and 0.01 eV of Gaussian smearing. The meta-GGA r²SCAN and the screened hybrid HSE06 each relaxed all the atoms, at a fixed lattice. In this stack r²SCAN has rVV10 and HSE06 has D3(BJ), and the others have no dispersion. In the model that corrects for periodic images, the sheet has its bulk crystal's permittivities over one layer's spacing, and a further 0.6 Å of vacuum, with smoothed edges, parts it from the insulator on each side. That width was fitted to the far atoms' potentials in 58 charged states of such stacks with glasses, and in five with h-BN. Each cell is a periodic stack of 200 to 350 atoms or so, and a charge's images are corrected for in a model of layered dielectrics. Each charge has the lowest form that a search found near that site with the charge kept at the defect. Where a level lies outside the stack's gap, one of its charges is only metastable, and may lie several eV over a form that gives its carrier to the bands. A layer's band edges are calculated apart, in the same functional on a k-mesh, and lined up by the potential at its inner atoms. They are the bulk material's, and lack a thin layer's confinement, though a monolayer's are those of the lone sheet. A crystal's have r²SCAN's shift from spin–orbit coupling, which nothing else has, and a glass's lie in the tails of its bands. Against 10 measured levels of dangling bonds at Si and SiC under SiO₂, HSE06 was 0.58 eV off on average (28% of the gap). That failed our check, as it did no better between like cases than predicting no change. On Si its +1/0 levels were on average 0.31 eV too low (28%), and its 0/−1 levels 0.13 eV too high (12%). On SiC those of a C adatom over a second-layer C, which may not be the measured centre, were 2.01 eV too high (62%). Against 46 measured levels of main-group defects in bulk crystals, placed in the middle of such stacks' channels, HSE06 gave a value for 43, and was 0.13 eV off on average (7% of the gap). That missed our marks, but beat predicting no change between like cases. Against 24 measured levels of transition metals placed likewise, HSE06 was 0.18 eV off on average (13% of the gap). That passed our check. Against 9 measured levels in insulators, which are less surely assigned, HSE06 gave a value for 7, and was 0.54 eV off on average (8% of the insulator's calculated gap), mostly too low. That missed our marks, but beat predicting no change between like cases. Against 36 measured valence offsets at insulators, HSE06 was 0.73 eV off on average (36% of their size), mostly too low. That missed our marks, but beat predicting no change between like cases. HSE06's isotropic hyperfine couplings were a median of 22% from 9 measured ones. That missed our marks, but beat predicting no change between like cases. No vacancy was annealed. An ionic glass can close up around an ionised one, so charge +2 may reach lower forms, which would raise its levels. In two bulk cells of amorphous IGZO, anneals gained 0.5 to 0.9 eV, though much of that may have been the glass's own ageing."], "members": [{"member": "1.1 Å into the amorphous HfO₂ from interface 1, monolayer MoS₂ under amorphous HfO₂ (at O160, which was bonded to two Hf)", "note": "In HSE06's charge +2 every held start rebonded, so that the defect left the site at which it was made, or spread into the glass. A level to a charge that stayed includes that rearrangement, which needn't be undone when the carrier returns. In HSE06's charge 0 a neighbouring S has moved into the vacant site and left its own, which makes another defect. So a level between such a charge and another joins two different defects. In HSE06's charge 0 the whole sheet has slid along the film, as only so small a cell allows. That is in its energy. In HSE06's charge 0 the atoms that have moved or rebonded reach nearly or right across the cell, so that form may need its own periodic images. ", "HSE06": 5.66, "r²SCAN": 5.41}, {"member": "4.2 Å into the amorphous HfO₂ from interface 1, monolayer MoS₂ under amorphous HfO₂ (at O129, which was bonded to three Hf)", "HSE06": 6.21, "HISS": 6.4, "r²SCAN": 6.36}, {"member": "5.2 Å into the amorphous HfO₂ from interface 1, monolayer MoS₂ under amorphous HfO₂ (at O172, which was bonded to four Hf)", "note": "In r²SCAN charge +2 lies 0.75 eV lower, by its relaxation alone, once the defect has moved to a site nearby, which isn't counted here. A cell of twice the area moves HSE06's energy of charge +2 by -0.26 eV, so the values aren't converged to better than that.", "HSE06": 6.2, "HISS": 6.41, "r²SCAN": 6.39}], "agreement": {"margin": 0.05, "all methods": {"on_each_member's_sign": {"agree": 3, "disagree": 0}, "on_each_pair's_order": {"agree": 2, "disagree": 0, "too_close_to_tell": 1}}, "r²SCAN against HSE06": {"on_each_member's_sign": {"agree": 3, "disagree": 0}, "on_each_pair's_order": {"agree": 2, "disagree": 0, "too_close_to_tell": 1}, "mean_difference": 0.03, "mean_absolute_difference_as_percent_of_the_mean_size": 3.3, "mean_absolute_difference_in_changes_between_members_as_percent_of_their_mean_size": 80.0}, "HISS against HSE06": {"on_each_member's_sign": {"agree": 2, "disagree": 0}, "on_each_pair's_order": {"agree": 0, "disagree": 0, "too_close_to_tell": 1}, "mean_difference": 0.2, "mean_absolute_difference_as_percent_of_the_mean_size": 3.2, "mean_absolute_difference_in_changes_between_members_as_percent_of_their_mean_size": null}}}, {"quantity": "the level +2/+1, in eV over the valence edge of monolayer MoS₂", "methods_and_checks": ["Plane-wave PAW DFT, with waves that fade out about a cutoff of 510 eV and end at 561, the one k-point (¼, ¼, ¼) and 0.01 eV of Gaussian smearing. The meta-GGA r²SCAN and the screened hybrid HSE06 each relaxed all the atoms, at a fixed lattice. In this stack r²SCAN has rVV10 and HSE06 has D3(BJ), and the others have no dispersion. In the model that corrects for periodic images, the sheet has its bulk crystal's permittivities over one layer's spacing, and a further 0.6 Å of vacuum, with smoothed edges, parts it from the insulator on each side. That width was fitted to the far atoms' potentials in 58 charged states of such stacks with glasses, and in five with h-BN. Each cell is a periodic stack of 200 to 350 atoms or so, and a charge's images are corrected for in a model of layered dielectrics. Each charge has the lowest form that a search found near that site with the charge kept at the defect. Where a level lies outside the stack's gap, one of its charges is only metastable, and may lie several eV over a form that gives its carrier to the bands. A layer's band edges are calculated apart, in the same functional on a k-mesh, and lined up by the potential at its inner atoms. They are the bulk material's, and lack a thin layer's confinement, though a monolayer's are those of the lone sheet. A crystal's have r²SCAN's shift from spin–orbit coupling, which nothing else has, and a glass's lie in the tails of its bands. Against 10 measured levels of dangling bonds at Si and SiC under SiO₂, HSE06 was 0.58 eV off on average (28% of the gap). That failed our check, as it did no better between like cases than predicting no change. On Si its +1/0 levels were on average 0.31 eV too low (28%), and its 0/−1 levels 0.13 eV too high (12%). On SiC those of a C adatom over a second-layer C, which may not be the measured centre, were 2.01 eV too high (62%). Against 46 measured levels of main-group defects in bulk crystals, placed in the middle of such stacks' channels, HSE06 gave a value for 43, and was 0.13 eV off on average (7% of the gap). That missed our marks, but beat predicting no change between like cases. Against 24 measured levels of transition metals placed likewise, HSE06 was 0.18 eV off on average (13% of the gap). That passed our check. Against 9 measured levels in insulators, which are less surely assigned, HSE06 gave a value for 7, and was 0.54 eV off on average (8% of the insulator's calculated gap), mostly too low. That missed our marks, but beat predicting no change between like cases. Against 36 measured valence offsets at insulators, HSE06 was 0.73 eV off on average (36% of their size), mostly too low. That missed our marks, but beat predicting no change between like cases. HSE06's isotropic hyperfine couplings were a median of 22% from 9 measured ones. That missed our marks, but beat predicting no change between like cases. No vacancy was annealed. An ionic glass can close up around an ionised one, so charge +2 may reach lower forms, which would raise its levels. In two bulk cells of amorphous IGZO, anneals gained 0.5 to 0.9 eV, though much of that may have been the glass's own ageing."], "members": [{"member": "3.1 Å into the amorphous HfO₂ from interface 1, monolayer MoS₂ under amorphous HfO₂ (at O166, which was bonded to three Hf)", "HSE06": 2.13, "HISS": 2.22, "TASK": 2.04, "r²SCAN": 1.74}, {"member": "4.2 Å into the amorphous HfO₂ from interface 1, monolayer MoS₂ under amorphous HfO₂ (at O129, which was bonded to three Hf)", "note": "In HSE06 these two charges are never the lowest together.", "HSE06": 2.74, "HISS": 2.93, "TASK": 2.75, "r²SCAN": 2.32}, {"member": "5.2 Å into the amorphous HfO₂ from interface 1, monolayer MoS₂ under amorphous HfO₂ (at O172, which was bonded to four Hf)", "note": "In HSE06 these two charges are never the lowest together. In r²SCAN charge +2 lies 0.75 eV lower, by its relaxation alone, once the defect has moved to a site nearby, which isn't counted here. A cell of twice the area moves HSE06's energy of charge +2 by -0.26 eV, so the values aren't converged to better than that.", "HSE06": 3.13, "HISS": 3.35, "TASK": 3.31, "r²SCAN": 2.76}], "agreement": {"margin": 0.05, "HISS against HSE06": {"on_each_member's_sign": {"agree": 3, "disagree": 0}, "on_each_pair's_order": {"agree": 3, "disagree": 0}, "mean_difference": 0.167, "mean_absolute_difference_as_percent_of_the_mean_size": 6.3, "mean_absolute_difference_in_changes_between_members_as_percent_of_their_mean_size": 13.0}, "TASK against HSE06": {"on_each_member's_sign": {"agree": 3, "disagree": 0}, "on_each_pair's_order": {"agree": 3, "disagree": 0}, "mean_difference": 0.0333, "mean_absolute_difference_as_percent_of_the_mean_size": 3.5, "mean_absolute_difference_in_changes_between_members_as_percent_of_their_mean_size": 27.0}, "r²SCAN against HSE06": {"on_each_member's_sign": {"agree": 3, "disagree": 0}, "on_each_pair's_order": {"agree": 3, "disagree": 0}, "mean_difference": -0.393, "mean_absolute_difference_as_percent_of_the_mean_size": 14.8, "mean_absolute_difference_in_changes_between_members_as_percent_of_their_mean_size": 5.0}}}, {"quantity": "the formation energy of charge +1, in eV, with atoms exchanged with their elements and the Fermi level at the valence edge of monolayer MoS₂", "methods_and_checks": ["Plane-wave PAW DFT, with waves that fade out about a cutoff of 510 eV and end at 561, the one k-point (¼, ¼, ¼) and 0.01 eV of Gaussian smearing. The meta-GGA r²SCAN and the screened hybrid HSE06 each relaxed all the atoms, at a fixed lattice. In this stack r²SCAN has rVV10 and HSE06 has D3(BJ), and the others have no dispersion. In the model that corrects for periodic images, the sheet has its bulk crystal's permittivities over one layer's spacing, and a further 0.6 Å of vacuum, with smoothed edges, parts it from the insulator on each side. That width was fitted to the far atoms' potentials in 58 charged states of such stacks with glasses, and in five with h-BN. Each cell is a periodic stack of 200 to 350 atoms or so, and a charge's images are corrected for in a model of layered dielectrics. Each charge has the lowest form that a search found near that site with the charge kept at the defect. Where a level lies outside the stack's gap, one of its charges is only metastable, and may lie several eV over a form that gives its carrier to the bands. A layer's band edges are calculated apart, in the same functional on a k-mesh, and lined up by the potential at its inner atoms. They are the bulk material's, and lack a thin layer's confinement, though a monolayer's are those of the lone sheet. A crystal's have r²SCAN's shift from spin–orbit coupling, which nothing else has, and a glass's lie in the tails of its bands. Against 10 measured levels of dangling bonds at Si and SiC under SiO₂, HSE06 was 0.58 eV off on average (28% of the gap). That failed our check, as it did no better between like cases than predicting no change. On Si its +1/0 levels were on average 0.31 eV too low (28%), and its 0/−1 levels 0.13 eV too high (12%). On SiC those of a C adatom over a second-layer C, which may not be the measured centre, were 2.01 eV too high (62%). Against 46 measured levels of main-group defects in bulk crystals, placed in the middle of such stacks' channels, HSE06 gave a value for 43, and was 0.13 eV off on average (7% of the gap). That missed our marks, but beat predicting no change between like cases. Against 24 measured levels of transition metals placed likewise, HSE06 was 0.18 eV off on average (13% of the gap). That passed our check. Against 9 measured levels in insulators, which are less surely assigned, HSE06 gave a value for 7, and was 0.54 eV off on average (8% of the insulator's calculated gap), mostly too low. That missed our marks, but beat predicting no change between like cases. Against 36 measured valence offsets at insulators, HSE06 was 0.73 eV off on average (36% of their size), mostly too low. That missed our marks, but beat predicting no change between like cases. HSE06's isotropic hyperfine couplings were a median of 22% from 9 measured ones. That missed our marks, but beat predicting no change between like cases. No vacancy was annealed. An ionic glass can close up around an ionised one, so charge +2 may reach lower forms, which would raise its levels. In two bulk cells of amorphous IGZO, anneals gained 0.5 to 0.9 eV, though much of that may have been the glass's own ageing."], "members": [{"member": "3.1 Å into the amorphous HfO₂ from interface 1, monolayer MoS₂ under amorphous HfO₂ (at O166, which was bonded to three Hf)", "HSE06": 3.33, "HISS": 3.26, "r²SCAN": 3.86}, {"member": "4.2 Å into the amorphous HfO₂ from interface 1, monolayer MoS₂ under amorphous HfO₂ (at O129, which was bonded to three Hf)", "HSE06": 3.5, "HISS": 3.49, "r²SCAN": 4.02}, {"member": "5.2 Å into the amorphous HfO₂ from interface 1, monolayer MoS₂ under amorphous HfO₂ (at O172, which was bonded to four Hf)", "note": "In r²SCAN charge +2 lies 0.75 eV lower, by its relaxation alone, once the defect has moved to a site nearby, which isn't counted here. A cell of twice the area moves HSE06's energy of charge +2 by -0.26 eV, so the values aren't converged to better than that.", "HSE06": 3.61, "HISS": 3.62, "r²SCAN": 4.15}], "agreement": {"margin": 0.05, "all methods": {"on_each_member's_sign": {"agree": 3, "disagree": 0}, "on_each_pair's_order": {"agree": 3, "disagree": 0}}, "HISS against HSE06": {"on_each_member's_sign": {"agree": 3, "disagree": 0}, "on_each_pair's_order": {"agree": 3, "disagree": 0}, "mean_difference": -0.0233, "mean_absolute_difference_as_percent_of_the_mean_size": 0.9, "mean_absolute_difference_in_changes_between_members_as_percent_of_their_mean_size": 28.6}, "r²SCAN against HSE06": {"on_each_member's_sign": {"agree": 3, "disagree": 0}, "on_each_pair's_order": {"agree": 3, "disagree": 0}, "mean_difference": 0.53, "mean_absolute_difference_as_percent_of_the_mean_size": 15.2, "mean_absolute_difference_in_changes_between_members_as_percent_of_their_mean_size": 7.1}}}, {"quantity": "the level +1/0, in eV over the valence edge of monolayer MoS₂", "methods_and_checks": ["Plane-wave PAW DFT, with waves that fade out about a cutoff of 510 eV and end at 561, the one k-point (¼, ¼, ¼) and 0.01 eV of Gaussian smearing. The meta-GGA r²SCAN and the screened hybrid HSE06 each relaxed all the atoms, at a fixed lattice. In this stack r²SCAN has rVV10 and HSE06 has D3(BJ), and the others have no dispersion. In the model that corrects for periodic images, the sheet has its bulk crystal's permittivities over one layer's spacing, and a further 0.6 Å of vacuum, with smoothed edges, parts it from the insulator on each side. That width was fitted to the far atoms' potentials in 58 charged states of such stacks with glasses, and in five with h-BN. Each cell is a periodic stack of 200 to 350 atoms or so, and a charge's images are corrected for in a model of layered dielectrics. Each charge has the lowest form that a search found near that site with the charge kept at the defect. Where a level lies outside the stack's gap, one of its charges is only metastable, and may lie several eV over a form that gives its carrier to the bands. A layer's band edges are calculated apart, in the same functional on a k-mesh, and lined up by the potential at its inner atoms. They are the bulk material's, and lack a thin layer's confinement, though a monolayer's are those of the lone sheet. A crystal's have r²SCAN's shift from spin–orbit coupling, which nothing else has, and a glass's lie in the tails of its bands. Against 10 measured levels of dangling bonds at Si and SiC under SiO₂, HSE06 was 0.58 eV off on average (28% of the gap). That failed our check, as it did no better between like cases than predicting no change. On Si its +1/0 levels were on average 0.31 eV too low (28%), and its 0/−1 levels 0.13 eV too high (12%). On SiC those of a C adatom over a second-layer C, which may not be the measured centre, were 2.01 eV too high (62%). Against 46 measured levels of main-group defects in bulk crystals, placed in the middle of such stacks' channels, HSE06 gave a value for 43, and was 0.13 eV off on average (7% of the gap). That missed our marks, but beat predicting no change between like cases. Against 24 measured levels of transition metals placed likewise, HSE06 was 0.18 eV off on average (13% of the gap). That passed our check. Against 9 measured levels in insulators, which are less surely assigned, HSE06 gave a value for 7, and was 0.54 eV off on average (8% of the insulator's calculated gap), mostly too low. That missed our marks, but beat predicting no change between like cases. Against 36 measured valence offsets at insulators, HSE06 was 0.73 eV off on average (36% of their size), mostly too low. That missed our marks, but beat predicting no change between like cases. HSE06's isotropic hyperfine couplings were a median of 22% from 9 measured ones. That missed our marks, but beat predicting no change between like cases. No vacancy was annealed. An ionic glass can close up around an ionised one, so charge +2 may reach lower forms, which would raise its levels. In two bulk cells of amorphous IGZO, anneals gained 0.5 to 0.9 eV, though much of that may have been the glass's own ageing."], "members": [{"member": "4.2 Å into the amorphous HfO₂ from interface 1, monolayer MoS₂ under amorphous HfO₂ (at O129, which was bonded to three Hf)", "note": "In HSE06 these two charges are never the lowest together.", "HSE06": 2.71, "HISS": 2.91, "TASK": 2.72, "r²SCAN": 2.34}, {"member": "5.2 Å into the amorphous HfO₂ from interface 1, monolayer MoS₂ under amorphous HfO₂ (at O172, which was bonded to four Hf)", "note": "In HSE06 these two charges are never the lowest together. In r²SCAN charge +2 lies 0.75 eV lower, by its relaxation alone, once the defect has moved to a site nearby, which isn't counted here. A cell of twice the area moves HSE06's energy of charge +2 by -0.26 eV, so the values aren't converged to better than that.", "HSE06": 2.58, "HISS": 2.79, "TASK": 2.64, "r²SCAN": 2.24}], "agreement": {"margin": 0.05, "HISS against HSE06": {"on_each_member's_sign": {"agree": 2, "disagree": 0}, "on_each_pair's_order": {"agree": 1, "disagree": 0}, "mean_difference": 0.205, "mean_absolute_difference_as_percent_of_the_mean_size": 7.8, "mean_absolute_difference_in_changes_between_members_as_percent_of_their_mean_size": 7.7}, "TASK against HSE06": {"on_each_member's_sign": {"agree": 2, "disagree": 0}, "on_each_pair's_order": {"agree": 1, "disagree": 0}, "mean_difference": 0.035, "mean_absolute_difference_as_percent_of_the_mean_size": 1.3, "mean_absolute_difference_in_changes_between_members_as_percent_of_their_mean_size": 38.5}, "r²SCAN against HSE06": {"on_each_member's_sign": {"agree": 2, "disagree": 0}, "on_each_pair's_order": {"agree": 1, "disagree": 0}, "mean_difference": -0.355, "mean_absolute_difference_as_percent_of_the_mean_size": 13.4, "mean_absolute_difference_in_changes_between_members_as_percent_of_their_mean_size": 23.1}}}]}